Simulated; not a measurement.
{"formula": "KI", "space_group": "Fm-3m", "property": "relaxed structure and ground state", "method": {"name": "r²SCAN+D4", "program": "dft", "in_general": "The crystal is relaxed with density functional theory in a plane-wave PAW code, using r²SCAN+D4, with spin. That is r²SCAN, a meta-GGA functional, with the D4 correction for dispersion forces. DFT starts from a learned potential's guess (PET-MAD or PET-OMat) where that lies near the starting structure, and from the starting structure too where the guess goes far. A few collinear magnetic orders are tried wherever a moment survives, and the relaxation keeps the starting symmetry unless such an order lowers it. All this is at 0 K, for perfectly ordered crystals, without zero-point energy, spin–orbit coupling or a Hubbard U. D4 adds an attraction between pairs of atoms, whose strength goes by their elements, their numbers of neighbours and their estimated charges, and a term for triples. For many elements the pairs' strength can change abruptly with the number of neighbours, which put steps of up to 40 meV per atom in the energies of their measured crystals as we scaled the cells. Such steps turned up with Be, Na, Mg, K, Ca, Cr, Mn, Fe, Co, Ni, Rb, Sr, Tc, Ru, Pd, In, Sn, Cs, Ba, Eu, Re, Os, Tl and Pb, though seldom with some of them. Smaller ones, of up to about 7 meV per atom, also turned up with some of the other elements, most often Mo and W.", "caveats": ["Spin–orbit coupling, which is left out, may narrow this gap. In our tests on 207 iodides, pooled over methods from PBE and r²SCAN to hybrids and G₀W₀, it took 0.2 eV off the gap in the median, and up to 0.5."]}, "notes": ["The dispersion term of r²SCAN+D4 can change abruptly with an atom's number of neighbours. As we scaled measured crystals' cells, this put steps of up to 12 meV per atom in the energies of some with K. We didn't check this crystal or its elements' references for such a step. One could make its cell and energy wrong."], "values": {"volume_Å3_per_atom": 43.88, "density_g_per_cm3": 3.14, "formation_energy_eV_per_atom": -1.698, "band_gap_eV": 4.62, "least_direct_gap_eV": 4.62, "magnetic_order": "none"}, "structure": {"cell": {"a": 7.054}, "sites": [["K", "4a", 0, 0, 0], ["I", "4b", 0.5, 0.5, 0.5]], "relaxed_in": "r²SCAN+D4", "starting_structure": "a measured one from the Crystallography Open Database", "before_relaxation": {"space_group": "Fm-3m", "cell": {"a": 7.049}, "sites": [["K", "4a", 0, 0, 0], ["I", "4b", 0.5, 0.5, 0.5]]}}, "measured": ["Measured at an unlisted temperature: a = 7.066 Å (Wyckoff, Crystal Structures, volume 1, 1963; COD 9008654). The relaxed volume is 0.5% smaller.", "The calculation began from the structure of COD 9009735 (the Crystallography Open Database).", "That cell is probably in kX units, and so 0.2% too short, which makes its volume 0.6% too small."], "notes_on_the_results": {"notes": ["Relaxed KI: space group Fm-3m, 2 atoms in the primitive cell, 43.88 Å³ per atom, 3.14 g/cm³", "Neighbours: K has 6 I at 3.53 Å [KI₆ octahedron]. I has 6 K at 3.53 Å.", "Formation energy: −1.698 eV per atom, from bcc K (space group Im-3m) and solid I₂ (space group Cmce).", "Magnetism: no moments survive from a start with parallel spins.", "Band gap (r²SCAN+D4): 4.62 eV, direct, at Γ. Spin–orbit coupling, which is left out, may narrow this gap. In our tests on 207 iodides, pooled over methods from PBE and r²SCAN to hybrids and G₀W₀, it took 0.2 eV off the gap in the median, and up to 0.5."]}, "run_times": {"this_calculation": ["r²SCAN+D4 single point (2 atoms, 5×5×5 k-mesh, spin-polarised): 3 s on 4 vCPUs (Intel Xeon).", "r²SCAN+D4 relaxation, 2 runs (2 atoms): 2 s (432 k-points, 2 steps) and 3 s (5×5×5 k-mesh, 4 steps) on 4 vCPUs (Intel Xeon).", "r²SCAN+D4 single point with band energies, 2 runs (2 atoms, 5×5×5 k-mesh): 1 s (bands at 2 k-points) and 2 s (bands at 47 k-points) on 4 vCPUs (Intel Xeon).", "Together these used 44 vCPU-seconds."]}}